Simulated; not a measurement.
{"formula": "Cu3OF5", "space_group": "P-1", "property": "Bader charges", "method": {"name": "r²SCAN, with Bader's analysis of the density", "program": "our DFT code", "known_error": "In our tests on over 100 crystals, our DFT code's and VASP's mean charges of an element differed by 0.01 e in the median, and by about 0.3 e at most, in perchlorates, where our DFT code's match a calculation with all the electrons."}, "notes": ["Sites are numbered by element in the order of the structure's list, and are given only where an element's atoms differ by 0.05 e or more.", "A Bader charge is not an oxidation state: in a salt it's usually smaller, and in an alloy it also counts how the atoms share the space.", "Our own script averages the atoms' charges, and gives any maximum of the density on a bond between two like atoms of a non-metal or metalloid to those atoms.", "The remaining notes are on the crystal's structure and ground state.", "r²SCAN can choose the wrong magnetic order, or give one to a crystal that really has none."], "caution": "Some of these results are doubtful; see the notes after them.", "structure": {"cell": {"a": 5.39, "b": 5.539, "c": 7.609, "alpha": 73.01, "beta": 71.76, "gamma": 70.72}, "sites": [["Cu", "1a", 0, 0, 0], ["Cu", "1b", 0, 0, 0.5], ["Cu", "2i", 0.3074, 0.3766, 0.1681], ["Cu", "2i", 0.3215, 0.3228, 0.6796], ["O", "2i", 0.0152, 0.6698, 0.1513], ["F", "2i", 0.0905, 0.1284, 0.2284], ["F", "2i", 0.2106, 0.2316, 0.4927], ["F", "2i", 0.318, 0.7152, 0.4854], ["F", "2i", 0.379, 0.915, 0.8462], ["F", "2i", 0.4509, 0.4209, 0.8519]], "relaxed_in": "r²SCAN", "starting_structure": "a calculated one from the Materials Project"}, "values": {"mean_charges_e": null}, "ground_state": {"method": "r²SCAN", "program": "our DFT code", "energy_above_hull_meV_per_atom": 70, "magnetic_order": "antiferromagnetic"}, "notes_on_the_results": {"notes": ["A run for this analysis departs from the ground state's: a moment differs by 1.25 μB. So one of the two isn't converged, or they are in different states. For that reason its figures, which follow, don't count as the crystal's values.", "Bader charges, in e, as each element's mean: Cu +1.46, O −0.90 and F −0.70.", "Where an element's atoms differ, their charges by site are: Cu1 +1.43, Cu2 +1.63, Cu3 +1.43 and Cu4 +1.43.", "The atoms' regions have mean volumes, in Å³, of: Cu 8.6, O 12.3 and F 12.3.", "The remaining notes are on the crystal's structure and ground state.", "Without a U, the gap in r²SCAN of a compound with moments on an open d shell can be several times too narrow."]}, "run_times": {"this_property": ["Our DFT code, r²SCAN single point with Bader charges (36 atoms, 240 k-points, spin-polarised): 67 min on 32 vCPUs (Intel Xeon)."]}}